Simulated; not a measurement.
{"formula": "LaCe5N6", "space_group": "C2/m", "property": "magnetic moments under pressure", "method": {"name": "r²SCAN, from cells of slightly less and more volume with the shape and atoms relaxed, at 0 K", "program": "dft", "known_error": "In our tests of r²SCAN on three strongly magnetic metals, the net moment's fall with pressure was within 12% of the measured one in two of them, but three times too small in YFe₂, and in 29 crystals whose d ln m/d ln V was 1 or more, another meta-GGA found no magnetic order in half, and typically differed by a factor of two in the rest."}, "notes": ["The remaining notes are on the crystal's structure and ground state.", "r²SCAN leaves the 4f electron of trivalent Ce at the Fermi level, which can make an insulator a metal. A partly filled 4f shell has several states in r²SCAN, and a calculation can end in one that is up to 0.1 eV per atom above the lowest.", "r²SCAN can give a metal moments that are too large, or that the real one lacks, and can choose the wrong order."], "caution": "The crystal's structure or ground state is in some doubt; see the notes after the results.", "structure": {"cell": {"a": 6.264, "b": 10.841, "c": 6.262, "beta": 109.5}, "sites": [["La", "2a", 0, 0, 0], ["Ce", "2d", 0, 0.5, 0.5], ["Ce", "4g", 0, 0.3334, 0], ["Ce", "4h", 0, 0.1671, 0.5], ["N", "4i", 0.2601, 0, 0.7445], ["N", "8j", 0.2417, 0.3276, 0.7428]], "relaxed_in": "r²SCAN", "starting_structure": "a calculated one from the Alexandria database"}, "values": {"log_moment_slope_with_log_volume": 3.5, "hydrostatic_bulk_modulus_GPa": 120}, "ground_state": {"method": "r²SCAN", "program": "dft", "energy_above_hull_meV_per_atom": 4, "magnetic_order": "ferromagnetic", "kind_of_order_is_decided_in_this_method": false}, "notes_on_the_results": {"notes": ["With 2% less and more volume (steps of 0.02 in ln V), and the shape and atoms relaxed, in the same magnetic order, the pressure changes by +2.54 and −2.27 GPa, which is a bulk modulus of 120 GPa. Each 1% of volume changes a by 0.33%, b by 0.35% and c by 0.32%, and the angles too.", "The integral of the spin density's size, which is 0.33 μB per atom, changes by −6.51% when squeezed and by +7.49% when stretched, so d ln m/d ln V is 3.50. The net moment changes by −0.225 and +0.262 μB per formula unit.", "The remaining notes are on the crystal's structure and ground state.", "The magnetic order is undecided, since the lowest states are too close to rank with confidence."]}, "run_times": {"this_property": ["r²SCAN relaxation in a fixed cell, 7 runs (12 atoms, 8×8×8 k-mesh, spin-polarised): from 2.6 min (1 step) to 11 min (4 steps) on 16 vCPUs (Intel Xeon), summing to 45 min."]}}